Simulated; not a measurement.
{"formula": "Pt3Cd", "space_group": "Cmmm", "property": "orbital make-up of the electronic states", "method": {"name": "r²SCAN, with Löwdin's projections of the states", "program": "our DFT code", "known_error": "In our tests on 61 crystals, our DFT code and VASP agreed within 0.05 eV on a centre and 1 point on a share nine times in ten, but another choice of orbitals often changes a share by 10 to 60% of itself, and typically moves a centre by 0.1 eV, or by 0.3 for an early metal's d and 0.7 for a metal's p."}, "notes": ["Our DFT code projects the states on free atoms' orbitals, made orthogonal by Löwdin's method, and our own script averages over energy, so counts and shares are approximate.", "A shell's centre is the mean energy of the middle 80% of its filled states, over all its element's atoms, and its marks are the means around their 10% and 90% points. Its count includes its share of the bonds, so a formally empty shell has one too.", "In our tests against measurement (in arXiv:1505.05245 and arXiv:2007.11150), r²SCAN put the d states of Zn and Cd 1.6 to 3.2 eV too high.", "Energies are from the Fermi level, and states are counted down to −12 eV, or −17 for Cd 4d. A shell may have gaps between its marks, so its centre is a mean and needn't be a level. Weight in a distant band can pull a mark far out, and the centre too.", "Densities of states are of both spins, and are converged to about 5%, except beside narrow peaks and in dips. Those at the Fermi level are averaged over about 0.1 eV, so beside a steep edge they take in its tail.", "The rest of the states lies in shells that aren't named, such as most elements' outer s, or in no orbital, as between the atoms. Most metals' empty p shells aren't projected on, so their neighbours' counts and shares take in part of that weight.", "These states are calculated without spin–orbit coupling, which would split Pt 5d."], "caution": "The crystal's structure or ground state is in some doubt; see the notes after the results.", "values": {"filled_shells": {"Pt 5d": {"electrons_per_atom": 9.1, "centre_eV": -3.11, "lower_mark_eV": -5.5, "upper_mark_eV": -0.9}, "Cd 4d": {"electrons_per_atom": 10.0, "centre_eV": -9.1, "lower_mark_eV": -9.6, "upper_mark_eV": -7.9}}, "states_at_the_fermi_level_per_eV_per_atom": 0.8, "mean_states_per_eV_per_atom_in_ranges_from_the_fermi_level": {"−1.5 to 0 eV": 0.98, "−0.3 to 0 eV": 0.81, "0 to 0.3 eV": 0.65, "0 to 1.5 eV": 0.39}, "shares_at_the_fermi_level_percent": {"Pt 5d": 89, "the rest": 11}, "states_at_the_fermi_level_per_eV_per_atom_of_its_element": {"Pt 5d": 0.95, "Cd 4d": 0.008}}, "structure": {"cell": {"a": 5.767, "b": 7.823, "c": 2.838}, "sites": [["Pt", "2a", 0, 0, 0], ["Pt", "4f", 0.25, 0.25, 0.5], ["Cd", "2b", 0.5, 0, 0]], "relaxed_in": "r²SCAN", "starting_structure": "a calculated one from the Materials Project"}, "ground_state": {"method": "r²SCAN", "program": "our DFT code", "energy_above_hull_meV_per_atom": 0, "magnetic_order": "none"}, "notes_on_the_results": {"notes": ["Within 1.5 eV of the Fermi level the density of states, per eV and atom and averaged over about 0.1 eV, is highest (1.94) at the lower end of that range. Within 1.5 eV of the Fermi level it is lowest (0.26) at +1.15 eV.", "The remaining notes are on the crystal's structure and ground state.", "Only estimates put some other structures of this formula higher, so one may still be lower. They rest partly on a stored DFT result in our DFT code's r²SCAN, and partly on a structure that a learned potential relaxed, and DFT didn't."]}, "run_times": {"this_property": ["Our DFT code, r²SCAN single point with density of states (4 atoms, 768 k-points, 4,508-point k-mesh for the density of states): 34 s on 4 vCPUs (AMD EPYC)."]}}